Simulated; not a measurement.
{"formula": "NaBaB5O9", "space_group": "P2_1/c", "property": "band gap", "method": {"name": "HSE06, without phonons or spin–orbit coupling, but for the values that name the coupling", "program": "dft"}, "notes": ["Coordinates of k are in the reciprocal axes of the conventional cell."], "values": {"band_gap_eV": 6.74, "gap_type": "direct", "valence_top_at": "Γ", "conduction_bottom_at": "Γ", "least_direct_gap_eV": 6.74, "band_gap_with_spin_orbit_eV": 6.73}, "structure": {"cell": {"a": 6.592, "b": 13.967, "c": 8.42, "beta": 105.07}, "sites": [["Na", "4e", 0.0417, 0.0812, 0.3578], ["Ba", "4e", 0.4151, 0.7154, 0.4431], ["B", "4e", 0.0354, 0.1507, 0.8467], ["B", "4e", 0.0707, 0.2486, 0.6072], ["B", "4e", 0.3092, 0.5554, 0.7543], ["B", "4e", 0.3169, 0.1128, 0.711], ["B", "4e", 0.3979, 0.5561, 0.1492], ["O", "4e", -0.0036, 0.1759, 0.0059], ["O", "4e", 0.0202, 0.7357, 0.7653], ["O", "4e", 0.1004, 0.5682, 0.722], ["O", "4e", 0.2265, 0.1885, 0.5856], ["O", "4e", 0.2518, 0.1258, 0.8597], ["O", "4e", 0.2594, 0.02, 0.6329], ["O", "4e", 0.3306, 0.6457, 0.1277], ["O", "4e", 0.3845, 0.036, 0.3001], ["O", "4e", 0.449, 0.6272, 0.7467]], "relaxed_in": "r²SCAN", "starting_structure": "a calculated one from the Materials Project"}, "ground_state": {"method": "r²SCAN", "program": "dft", "energy_above_hull_meV_per_atom": 0, "band_gap_eV": 5.6, "magnetic_order": "none"}, "notes_on_the_results": {"notes": ["The valence bands are as high at the zone-boundary point k = (0, 0, 0.5), to within 0.01 eV.", "The gap with spin–orbit coupling is HSE06's, less the 0.01 eV that the coupling takes from the gap in r²SCAN on this structure."], "on_the_method": {"known_error": "In our tests on 19 crystals other than halides to which it gave over 6 eV, HSE06 missed the measured gap, mostly an edge of absorption, by 0.65 eV on average, and was usually too narrow."}}, "run_times": {"this_property": ["HSE06 single point with band energies (64 atoms, 8 k-points, bands at 4 k-points): 38 s on 32 vCPUs (AMD EPYC).", "r²SCAN+SOC single point with band energies (64 atoms, 12 k-points, with a search for the band edges over many further k-points): 71 s on 16 vCPUs (AMD EPYC).", "Together these used 39 vCPU-minutes.", "Of these, the runs added for a study of the band edges with spin–orbit coupling (methods run: r²SCAN+SOC) used 19 vCPU-minutes.", "A calculation may also rest on runs that weren't added for it."]}}